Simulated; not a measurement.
{"formula": "In7GaP8", "space_group": "F-43m", "property": "Seebeck coefficient against doping and temperature", "of": {"carriers": "holes"}, "method": {"name": "Boltzmann equation at a constant relaxation time, on HSE06's bands with spin–orbit coupling, as our own script fitted them to its levels and r²SCAN's", "program": "The DFT code and BoltzTraP2 26.3.1"}, "notes": ["BoltzTraP2 interpolated the bands from 77 k-points that symmetry leaves distinct, and misses further points near the edges by about 1 meV.", "Each mass is that of one parabolic band with as many holes and the same conductivity or Seebeck coefficient.", "While one sign of carrier conducts, the coefficient depends on how the relaxation time changes with energy, and not on its length. The second set of values has scattering in proportion to the density of states, which in doped crystals missed measurements by more, nearly always falling short, and sometimes had the wrong sign.", "Doping only moves the Fermi level in the static crystal's bands, which is crude at 10²¹ per cm³. Phonon drag and polarons are left out, and whether the crystal can be so doped or so heated isn't calculated."], "caution": "Some of these results are doubtful; see the notes after them.", "structure": {"cell": {"a": 11.661}, "sites": [["In", "4a", 0, 0, 0], ["In", "24g", 0.0004, 0.25, 0.25], ["Ga", "4b", 0.5, 0.5, 0.5], ["P", "16e", 0.3804, 0.3804, 0.3804], ["P", "16e", 0.875, 0.875, 0.875]], "relaxed_in": "r²SCAN+rVV10", "starting_structure": "an ordered model of a disordered alloy, made by putting other elements into a structure from the Materials Project or the Crystallography Open Database and relaxing it with the learned potential PET-OMat"}, "values": {"net_doping_per_cm3": [1e+18, 1e+19, 1e+20, 1e+21], "seebeck_coefficient_microvolt_per_K": {"300 K": [508, 315, 149, 46], "600 K": [622, 424, 236, 86], "900 K": [680, 482, 288, 114]}, "seebeck_coefficient_with_scattering_by_density_of_states_microvolt_per_K": {"300 K": [428, 239, 93, 27], "600 K": [546, 350, 172, 54], "900 K": [609, 414, 226, 76]}, "conductivity_over_relaxation_time_1e18_per_ohm_m_s": {"300 K": [0.051, 0.51, 5.1, 52], "600 K": [0.051, 0.51, 5.2, 52], "900 K": [0.051, 0.51, 5.1, 50]}, "undoped_seebeck_coefficient_microvolt_per_K": {"900 K": -446}, "undoped_seebeck_coefficient_with_scattering_by_density_of_states_microvolt_per_K": {"900 K": -768}, "undoped_conductivity_over_relaxation_time_1e18_per_ohm_m_s": {"900 K": 0.00083}, "undoped_carriers_of_each_sign_per_cm3": {"900 K": 3200000000000000.0}, "fermi_level_below_the_valence_band_top_eV": {"300 K": [-0.08, -0.02, 0.07, 0.27], "600 K": [-0.23, -0.11, 0.03, 0.26], "900 K": [-0.4, -0.22, -0.03, 0.25]}, "conductivity_mass_in_electron_masses": {"300 K": [0.55, 0.55, 0.55, 0.54], "600 K": [0.55, 0.55, 0.55, 0.54], "900 K": [0.55, 0.55, 0.55, 0.56]}, "seebeck_mass_in_electron_masses": {"300 K": [1.1, 1.1, 1.3, 1.5], "600 K": [1.4, 1.4, 1.4, 1.5], "900 K": [1.4, 1.4, 1.4, 1.4]}, "highest_power_factor_over_relaxation_time_1e10_W_per_m_K2_s": {"300 K": 13, "600 K": 41, "900 K": 69}, "doping_at_that_power_factor_per_cm3": {"300 K": 3e+20, "600 K": 6e+20, "900 K": 7e+20}, "seebeck_coefficient_at_that_power_factor_microvolt_per_K": {"300 K": 88, "600 K": 118, "900 K": 144}, "with_a_coefficient_of_at_least_100_microvolt_per_K": {"highest_power_factor_over_relaxation_time_1e10_W_per_m_K2_s": {"300 K": 13}, "doping_at_that_power_factor_per_cm3": {"300 K": 2e+20}, "seebeck_coefficient_at_that_power_factor_microvolt_per_K": {"300 K": 102}}, "gap_of_these_bands_eV": 1.42}, "ground_state": {"method": "r²SCAN+rVV10", "program": "dft", "energy_above_hull_meV_per_atom": 14, "magnetic_order": "none"}, "notes_on_the_results": {"notes": ["The bands are r²SCAN's, corrected by a fit to HSE06's own levels at 33 k-points. Near the edges the fit misses a point that is left out of it by about 3 meV, on average.", "The bands have a gap of 1.42 eV, against a gap of 1.02 eV in r²SCAN with spin–orbit coupling.", "Within 0.3 eV of their top, the valence bands have maxima at Γ (one valley, shared by 2 bands) and at Γ (one valley, 0.11 eV lower).", "The undoped values hang on the gap, and the coefficient above all on the assumption that electrons and holes have the same relaxation time. At 900 K they hold only for a perfect crystal, since a real one's defects can outnumber so few carriers. At 900 K the coefficient can be tens of μV/K off, since the sums count no state over 18 kT from the Fermi level. At 300 and 600 K the gap is too wide for the sums to give them.", "The highest power factor is sought among the dopings of 10¹⁷ to 10²¹ per cm³ that give the coefficient the carriers' own sign, and leave the Fermi level within 0.5 eV of the gap. At 300 K its coefficient is under 100 μV/K in size, so the carriers' own conduction of heat would leave a poor thermoelectric.", "The remaining notes are on the crystal's structure and ground state.", "At its size, the gap in r²SCAN+rVV10 is typically 20 to 40% too narrow, by our tests, and can be under half the real one."], "on_the_method": {"known_error": "In our only tests with gaps over 1 eV in r²SCAN, on three oxides and TiCoSb, whose gaps reach 2.2 eV, it fell short of all 14 measured coefficients, typically by a third."}}, "run_times": {"this_property": ["r²SCAN single point, 2 runs (16 atoms): 5 s (3×3×3 k-mesh) and 8 s (5×5×5 k-mesh) on 4 vCPUs (AMD EPYC).", "r²SCAN single point with band energies, 2 runs (16 atoms, 3×3×3 k-mesh): 6 s (bands at 2 k-points) and 12 s (bands at 22 k-points) on 4 vCPUs (AMD EPYC).", "r²SCAN+SOC single point with band energies, 5 runs (16 atoms, 3×3×3 k-mesh): from 11 s (bands at 3 k-points) to 46 s (bands at 42 k-points) on 16 vCPUs (AMD EPYC), summing to 2.2 min.", "Gaussian-process model of a hybrid's correction to the bands, 3 runs: 1 to 2 s each on 4 vCPUs (AMD EPYC), summing to 4 s.", "HSE06+SOC single point with band energies, 2 runs (16 atoms, 2×2×2 k-mesh, light settings): 5.6 min (bands at 12 k-points) and 7.3 min (bands at 18 k-points) on 16 vCPUs (AMD EPYC).", "BoltzTraP2, band interpolation and Boltzmann transport (16 atoms, 32 bands, 77 irreducible k-points): 9 s on 4 vCPUs (AMD EPYC).", "BoltzTraP2, band interpolation and search for valleys (16 atoms, 32 bands, 77 irreducible k-points): 6 s on 4 vCPUs (AMD EPYC).", "Together these used 4.1 vCPU-hours."]}}